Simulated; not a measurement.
{"formula": "RuIr6Zn", "space_group": "P4/mmm", "property": "plasma frequency and Fermi velocity", "method": {"name": "r²SCAN", "program": "The DFT code and BoltzTraP2 26.3.1", "known_error": "In our tests on 28 metals, its plasma frequencies missed the measured ones by 13% in the median and were mostly too high, most of all in the magnets Fe and FeSn, at 1.7 and 2.6 times the measured."}, "notes": ["BoltzTraP2 interpolated the bands from 2907 irreducible k-points. The sums over the Fermi surface are at 300 K, without spin–orbit coupling. The plasma frequency is Drude's, unscreened. All electrons are taken to have one mean free path λ, which isn't calculated. Correlations that make electrons heavier are left out."], "structure": {"cell": {"a": 3.83, "c": 7.66}, "sites": [["Ru", "1a", 0, 0, 0], ["Ir", "1c", 0.5, 0.5, 0], ["Ir", "1d", 0.5, 0.5, 0.5], ["Ir", "4i", 0, 0.5, 0.2455], ["Zn", "1b", 0, 0, 0.5]], "relaxed_in": "r²SCAN", "starting_structure": "a calculated one from the Alexandria database"}, "values": {"plasma_frequency_eV": 5.63, "rms_fermi_velocity_1e5_m_per_s": 4.82, "resistivity_times_mean_free_path_1e-16_ohm_m2": 8.29, "lowest_plasma_frequency_eV": 4.35, "highest_plasma_frequency_eV": 6.16, "resistivity_times_mean_free_path_along_best_axis_1e-16_ohm_m2": 6.88, "resistivity_times_mean_free_path_along_worst_axis_1e-16_ohm_m2": 14.0}, "ground_state": {"method": "r²SCAN", "program": "dft", "energy_above_hull_meV_per_atom": 35, "magnetic_order": "none"}, "notes_on_the_results": {"notes": ["The plasma frequency is 6.16 eV in the ab plane and 4.35 along c, with a root mean square of 5.63. On their own k-mesh, these sums have 0.73 states per eV and atom at the Fermi level.", "The resistivity times λ is 6.88 × 10⁻¹⁶ Ω m² in the ab plane and 14.0 along c, with a harmonic mean of 8.29."]}, "run_times": {"this_property": ["r²SCAN single point with band energies, 2 runs (8 atoms, 384 k-points): 16 s (bands at 75 k-points) and 16 s (bands at 175 k-points) on 4 vCPUs (AMD EPYC).", "r²SCAN single point with band energies, 9 runs (8 atoms, 384 k-points): from 8 s (bands at 440 k-points) to 15 s (bands at 969 k-points) on 16 vCPUs (AMD EPYC), summing to 1.8 min.", "BoltzTraP2, band interpolation and Boltzmann transport, 5 runs (8 atoms, 9 bands): from 6 s (75 irreducible k-points) to 71 s (2,907 irreducible k-points) on 4 vCPUs (AMD EPYC), summing to 1.8 min.", "Together these used 39 vCPU-minutes."]}}